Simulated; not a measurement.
{"material": "amorphous Al₂Ti₂O₇ on SiGe₃", "family": "amorphous insulators on silicon, germanium and other cubic channels", "design": {"channel": "SiGe3", "host": "Al", "guest": "Ti", "share": 0.5, "nitrogen": 0}, "what": "one periodic stack of amorphous Al₂Ti₂O₇ and SiGe₃(001), with two interfaces", "formula": "Al24Ti24Ge64O100Si24", "method": "A stack is periodic, with two abrupt interfaces on SiGe₃(001), and has no native oxide, interlayer, hydrogen or fixed charge. The insulator has just enough extra anions to take the electrons of the faces' cut bonds. The channel is an unstrained, ordered cell of eight atoms, and not a random alloy. The insulator was melted and quenched between the faces by the learned potential PET-MAD, with every mass set to 25 u, under restraints that keep the channel whole, its back bonds free of anions, the anions apart and the film unpolarised. Then r²SCAN relaxed it for up to about eight steps at one k-point, with the channel's inner planes held, and lined up the two sides by the potentials at their atoms. The insulator's edges are medians over 6 cells of the glass alone, which PET-MAD quenched and r²SCAN relaxed. They are from PBE0 with 1/ε∞ of exact exchange, in one snapshot of PET-MAD's zero-point and 300 K vibrations. The channel's edges are HSE06's at r²SCAN's lattice, with the valence edge raised as spin–orbit coupling raises r²SCAN's. The code is our DFT code, but for the channel's lattice and spin–orbit shift and the glass's ε∞, which are VASP's.", "check_against_measurements": {"summary": "This method failed its check, against internal photoemission from one group on 12 channels and photoemission from seven groups on silicon. Between channels, a change in the insulator's conduction edge over the channel's valence edge was 0.68 eV off (root mean square), where 0.5 was allowed and predicting no change gives 0.70. A change of insulator was 0.69 eV off for electrons, against 0.64, and 0.87 for holes, against 0.92. Without silica, both were about twice as far off as predicting no change. Against internal photoemission, the conduction edges of insulators other than silica lay 0.5 eV too low on silicon, on average, and 0.5 eV too high on germanium. Barriers for holes were 0.7 eV too high on average, and Al₂O₃'s and HfO₂'s on silicon 0.9 to 2.3 eV too high. Nine of the alloy channels weren't compared, SiGe among them. The channel's gap, which the barrier for electrons subtracts, is unchecked, as are the density, the permittivity and the bonds.", "properties": {}}, "caveats": ["The potential feels no long-range field, and it sets where the ions near the interface end up, and so the interface's dipole. Melting eight pairs again in r²SCAN moved their mean barriers by up to 0.7 eV, and the standard errors leave that out.", "A stack has a gap if r²SCAN gives it over 0.3 eV at its one k-point. The others are averaged in, and the mean is unsound if they are the majority.", "By our own rule, a cell is partly crystallised if its cations' strongest Bragg peak is over half a perfect crystal's. Glassy ones have 0.15 to 0.4 of it, and some lie between.", "The hybrid's gaps of these glasses can miss those of real films by about 2 eV either way. Silica's is 9.9 eV against a measured 8.9 (Afanas'ev and Stesmans, 2000)."], "this_stack": {"electron_barrier_ev": 0.741, "hole_barrier_ev": 4.011, "r2scan_gap_at_one_k_point_ev": 0.509}, "mean_of_all_stacks": {"electron_barrier_ev": 1.042, "hole_barrier_ev": 3.712, "percent_with_a_gap": 100.0}, "partly_crystallised": false, "strongest_bragg_peak_of_the_cations": 0.196, "mean_atom_of_the_channel_faces": {"bonds_to_insulator_anions": 2.062, "bonds_to_insulator_cations": 0.125, "bonds_along_the_face": 0.0, "share_with_under_four_bonds": 0.0}, "largest_force_left_ev_angstrom": 0.118, "quench_ps": 13.8, "structure_from_learned_potential": {"lattice_angstrom": [[11.229, 0.0, 0.0], [0.0, 11.229, 0.0], [0.0, 0.0, 31.713]], "sites_fractional": [["Ge", 0.0245, 0.9984, 0.4404], ["Ge", 0.1959, 0.2414, 0.4546], ["Ge", 0.9848, 0.4783, 0.4486], ["Ge", 0.2944, 0.7549, 0.441], ["Ge", 0.4847, 0.979, 0.4393], ["Ge", 0.7739, 0.2729, 0.4411], ["Ge", 0.5281, 0.5212, 0.4349], ["Ge", 0.7216, 0.7394, 0.4477], ["Ge", 0.362, 0.1349, 0.4059], ["Ge", 0.3795, 0.6166, 0.3911], ["Ge", 0.8734, 0.1133, 0.3999], ["Ge", 0.8698, 0.6238, 0.405], ["Si", 0.1195, 0.3771, 0.3996], ["Si", 0.1409, 0.8664, 0.3984], ["Si", 0.64, 0.3804, 0.3947], ["Si", 0.6281, 0.8746, 0.3962], ["Si", 0.2528, 0.0025, 0.3562], ["Si", 0.2443, 0.4931, 0.3542], ["Si", 0.7484, 0.9984, 0.3543], ["Si", 0.7569, 0.5058, 0.3539], ["Ge", 0.9981, 0.2482, 0.3559], ["Ge", 0.0011, 0.7475, 0.3579], ["Ge", 0.4992, 0.2508, 0.3578], ["Ge", 0.5047, 0.7524, 0.3522], ["Ge", 0.1264, 0.1236, 0.3098], ["Ge", 0.3736, 0.3764, 0.3098], ["Ge", 0.1264, 0.6236, 0.3098], ["Ge", 0.3736, 0.8764, 0.3098], ["Ge", 0.6264, 0.1236, 0.3098], ["Ge", 0.8736, 0.3764, 0.3098], ["Ge", 0.6264, 0.6236, 0.3098], ["Ge", 0.8736, 0.8764, 0.3098], ["Ge", 0.0014, 0.9986, 0.2646], ["Ge", 0.2486, 0.2514, 0.2646], ["Ge", 0.0014, 0.4986, 0.2646], ["Ge", 0.2486, 0.7514, 0.2646], ["Ge", 0.5014, 0.9986, 0.2646], ["Ge", 0.7486, 0.2514, 0.2646], ["Ge", 0.5014, 0.4986, 0.2646], ["Ge", 0.7486, 0.7514, 0.2646], ["Ge", 0.3736, 0.1236, 0.2203], ["Ge", 0.3736, 0.6236, 0.2203], ["Ge", 0.8736, 0.1236, 0.2203], ["Ge", 0.8736, 0.6236, 0.2203], ["Si", 0.1264, 0.3764, 0.2203], ["Si", 0.1264, 0.8764, 0.2203], ["Si", 0.6264, 0.3764, 0.2203], ["Si", 0.6264, 0.8764, 0.2203], ["Si", 0.2486, 0.9986, 0.177], ["Si", 0.2486, 0.4986, 0.177], ["Si", 0.7486, 0.9986, 0.177], ["Si", 0.7486, 0.4986, 0.177], ["Ge", 0.0014, 0.2514, 0.177], ["Ge", 0.0014, 0.7514, 0.177], ["Ge", 0.5014, 0.2514, 0.177], ["Ge", 0.5014, 0.7514, 0.177], ["Ge", 0.1264, 0.1236, 0.1328], ["Ge", 0.3736, 0.3764, 0.1328], ["Ge", 0.1264, 0.6236, 0.1328], ["Ge", 0.3736, 0.8764, 0.1328], ["Ge", 0.6264, 0.1236, 0.1328], ["Ge", 0.8736, 0.3764, 0.1328], ["Ge", 0.6264, 0.6236, 0.1328], ["Ge", 0.8736, 0.8764, 0.1328], ["Ge", 0.9975, 0.0012, 0.0871], ["Ge", 0.2489, 0.2502, 0.0874], ["Ge", 0.002, 0.5005, 0.086], ["Ge", 0.2469, 0.75, 0.0874], ["Ge", 0.5007, 0.0017, 0.0872], ["Ge", 0.7473, 0.2514, 0.0866], ["Ge", 0.5015, 0.5018, 0.0878], ["Ge", 0.752, 0.7472, 0.0871], ["Ge", 0.369, 0.1201, 0.0427], ["Ge", 0.3684, 0.6188, 0.0439], ["Ge", 0.8624, 0.1183, 0.0414], ["Ge", 0.8754, 0.6221, 0.0406], ["Si", 0.1307, 0.3786, 0.0434], ["Si", 0.1256, 0.8782, 0.045], ["Si", 0.6289, 0.3832, 0.0442], ["Si", 0.629, 0.8771, 0.0461], ["Si", 0.2468, 0.9916, 0.0], ["Si", 0.2698, 0.4779, 0.9989], ["Si", 0.7577, 0.9708, 0.9977], ["Si", 0.7579, 0.4907, 0.9983], ["Ge", 0.0188, 0.2292, 0.0052], ["Ge", 0.9846, 0.7756, 0.9993], ["Ge", 0.4791, 0.2741, 0.005], ["Ge", 0.4842, 0.7687, 0.0055], ["O", 0.8632, 0.2759, 0.6425], ["O", 0.262, 0.7737, 0.9158], ["O", 0.7425, 0.4094, 0.5734], ["O", 0.0739, 0.0278, 0.8966], ["O", 0.3896, 0.8035, 0.7433], ["O", 0.7853, 0.6524, 0.6833], ["O", 0.2446, 0.0343, 0.7653], ["Ti", 0.9818, 0.8852, 0.733], ["O", 0.6149, 0.0412, 0.7465], ["O", 0.9069, 0.2373, 0.8728], ["Ti", 0.5671, 0.0905, 0.6072], ["O", 0.1516, 0.5857, 0.87], ["O", 0.7814, 0.5295, 0.754], ["O", 0.1659, 0.2267, 0.7746], ["Al", 0.2054, 0.5358, 0.8185], ["Al", 0.072, 0.5616, 0.6237], ["Al", 0.3207, 0.164, 0.7866], ["O", 0.2945, 0.6045, 0.7145], ["Ti", 0.71, 0.2751, 0.6751], ["O", 0.8646, 0.8786, 0.9887], ["O", 0.4547, 0.0231, 0.8075], ["O", 0.0482, 0.5682, 0.6828], ["O", 0.6186, 0.1201, 0.8731], ["O", 0.396, 0.6872, 0.5625], ["Ti", 0.5896, 0.2538, 0.9059], ["Al", 0.6618, 0.7347, 0.6637], ["O", 0.7052, 0.4432, 0.6571], ["Ti", 0.8626, 0.0618, 0.5845], ["Ti", 0.2713, 0.9175, 0.7265], ["Al", 0.3888, 0.8544, 0.9332], ["O", 0.6912, 0.2262, 0.799], ["O", 0.9508, 0.8483, 0.6751], ["O", 0.5675, 0.6478, 0.7027], ["O", 0.375, 0.3848, 0.9871], ["O", 0.0006, 0.2318, 0.9482], ["O", 0.4605, 0.3251, 0.878], ["O", 0.1804, 0.6934, 0.7913], ["O", 0.6795, 0.5753, 0.9672], ["Al", 0.3032, 0.2746, 0.8731], ["Ti", 0.1469, 0.6304, 0.7305], ["O", 0.39, 0.7608, 0.6515], ["O", 0.0567, 0.9146, 0.7867], ["Al", 0.2484, 0.6165, 0.9129], ["O", 0.4447, 0.9874, 0.6081], ["O", 0.1792, 0.3023, 0.5049], ["O", 0.8009, 0.1369, 0.6975], ["O", 0.3145, 0.9835, 0.6803], ["O", 0.1363, 0.1164, 0.9942], ["O", 0.372, 0.8857, 0.9903], ["O", 0.3877, 0.561, 0.8973], ["Al", 0.4165, 0.6952, 0.702], ["O", 0.8229, 0.6595, 0.902], ["O", 0.2812, 0.4021, 0.8404], ["O", 0.5359, 0.2174, 0.9572], ["O", 0.6867, 0.0018, 0.9546], ["O", 0.2184, 0.9766, 0.9482], ["Ti", 0.3671, 0.6259, 0.6129], ["O", 0.8006, 0.4212, 0.8319], ["O", 0.5074, 0.771, 0.8203], ["O", 0.1531, 0.8072, 0.7168], ["O", 0.987, 0.6961, 0.622], ["O", 0.4727, 0.5161, 0.6337], ["O", 0.2206, 0.5852, 0.6227], ["Ti", 0.6692, 0.6588, 0.916], ["O", 0.9052, 0.3428, 0.4595], ["O", 0.8257, 0.9043, 0.7459], ["O", 0.7222, 0.3363, 0.9122], ["O", 0.9752, 0.9137, 0.4823], ["O", 0.7838, 0.0322, 0.5286], ["Ti", 0.8862, 0.3466, 0.5906], ["O", 0.1183, 0.107, 0.4634], ["Ti", 0.3869, 0.5675, 0.5216], ["Al", 0.9576, 0.15, 0.6781], ["Al", 0.8663, 0.6411, 0.7796], ["O", 0.2983, 0.6501, 0.4829], ["O", 0.5887, 0.2066, 0.6508], ["Al", 0.363, 0.9961, 0.851], ["O", 0.5673, 0.0257, 0.4821], ["O", 0.0218, 0.0483, 0.7219], ["O", 0.032, 0.4448, 0.5858], ["Al", 0.6535, 0.1112, 0.5134], ["Ti", 0.3669, 0.7498, 0.8008], ["O", 0.3849, 0.871, 0.4609], ["Ti", 0.6051, 0.0712, 0.8035], ["Ti", 0.6881, 0.9803, 0.8961], ["O", 0.4335, 0.9585, 0.897], ["O", 0.361, 0.5889, 0.813], ["O", 0.9665, 0.1156, 0.8122], ["O", 0.0494, 0.2721, 0.6953], ["Ti", 0.6863, 0.5237, 0.7091], ["O", 0.6098, 0.5638, 0.8727], ["O", 0.0529, 0.7994, 0.8694], ["O", 0.7351, 0.6795, 0.81], ["O", 0.5857, 0.659, 0.4549], ["O", 0.936, 0.3232, 0.7709], ["Al", 0.3323, 0.9053, 0.6324], ["Al", 0.6551, 0.7975, 0.8324], ["O", 0.5438, 0.5055, 0.5546], ["O", 0.688, 0.947, 0.824], ["Ti", 0.8484, 0.2776, 0.8168], ["Al", 0.138, 0.1289, 0.9353], ["Al", 0.1215, 0.8686, 0.9159], ["O", 0.1793, 0.8814, 0.6163], ["O", 0.4831, 0.4526, 0.4836], ["Al", 0.0807, 0.0789, 0.7753], ["O", 0.5758, 0.1634, 0.5581], ["O", 0.2969, 0.1416, 0.8424], ["Al", 0.1259, 0.816, 0.8215], ["Al", 0.6894, 0.5278, 0.8252], ["O", 0.2117, 0.5475, 0.9603], ["O", 0.511, 0.7526, 0.9495], ["O", 0.2339, 0.2363, 0.9182], ["O", 0.8381, 0.9987, 0.8872], ["Ti", 0.8908, 0.3477, 0.9209], ["Ti", 0.7252, 0.988, 0.712], ["O", 0.9723, 0.0477, 0.6324], ["O", 0.0433, 0.5151, 0.4979], ["O", 0.9561, 0.6177, 0.8241], ["O", 0.2766, 0.8684, 0.8319], ["O", 0.6898, 0.2521, 0.4903], ["Ti", 0.6426, 0.4103, 0.5172], ["O", 0.961, 0.7032, 0.7406], ["O", 0.928, 0.9046, 0.5703], ["O", 0.9083, 0.2119, 0.5637], ["O", 0.8523, 0.3973, 0.9784], ["O", 0.447, 0.2427, 0.774], ["O", 0.5654, 0.4542, 0.8034], ["O", 0.0403, 0.7647, 0.9479], ["O", 0.9638, 0.4763, 0.9034], ["Al", 0.1334, 0.4317, 0.5315], ["O", 0.2742, 0.4857, 0.5468], ["Al", 0.5777, 0.3211, 0.7742], ["Ti", 0.4407, 0.4845, 0.8536], ["Al", 0.9542, 0.0843, 0.8665], ["O", 0.6567, 0.8828, 0.6766], ["Ti", 0.6176, 0.5174, 0.6059], ["Ti", 0.9788, 0.6329, 0.8788], ["Ti", 0.0225, 0.8715, 0.6196], ["Al", 0.859, 0.8967, 0.5164], ["O", 0.6441, 0.356, 0.7243], ["O", 0.6578, 0.813, 0.8883], ["O", 0.7248, 0.0403, 0.611], ["O", 0.7635, 0.7886, 0.4977], ["O", 0.1373, 0.4879, 0.7669], ["O", 0.7297, 0.4935, 0.4882], ["Al", 0.9365, 0.6868, 0.679], ["O", 0.6479, 0.6711, 0.6141], ["Ti", 0.0763, 0.3365, 0.7458]]}, "structure_after_r2scan": {"lattice_angstrom": [[11.229, 0.0, 0.0], [0.0, 11.229, 0.0], [0.0, 0.0, 31.713]], "sites_fractional": [["Ge", 0.0267, 0.0114, 0.441], ["Ge", 0.2201, 0.2338, 0.4389], ["Ge", 0.9907, 0.4698, 0.4428], ["Ge", 0.2926, 0.7629, 0.4388], ["Ge", 0.4902, 0.9792, 0.4371], ["Ge", 0.771, 0.277, 0.4415], ["Ge", 0.5293, 0.5287, 0.4333], ["Ge", 0.7265, 0.7434, 0.4462], ["Ge", 0.3735, 0.1261, 0.3995], ["Ge", 0.3768, 0.6204, 0.3909], ["Ge", 0.8698, 0.1159, 0.401], ["Ge", 0.8727, 0.6233, 0.4053], ["Si", 0.1216, 0.3731, 0.3936], ["Si", 0.1363, 0.8729, 0.3993], ["Si", 0.64, 0.3842, 0.395], ["Si", 0.6314, 0.8745, 0.3954], ["Si", 0.2519, 0.9997, 0.3544], ["Si", 0.246, 0.4957, 0.3521], ["Si", 0.7493, 0.9995, 0.3537], ["Si", 0.7585, 0.507, 0.3535], ["Ge", 0.9935, 0.2456, 0.3539], ["Ge", 0.0017, 0.7491, 0.3576], ["Ge", 0.5035, 0.254, 0.3557], ["Ge", 0.5059, 0.7529, 0.3516], ["Ge", 0.1264, 0.1236, 0.3098], ["Ge", 0.3736, 0.3764, 0.3098], ["Ge", 0.1264, 0.6236, 0.3098], ["Ge", 0.3736, 0.8764, 0.3098], ["Ge", 0.6264, 0.1236, 0.3098], ["Ge", 0.8736, 0.3764, 0.3098], ["Ge", 0.6264, 0.6236, 0.3098], ["Ge", 0.8736, 0.8764, 0.3098], ["Ge", 0.0014, 0.9986, 0.2646], ["Ge", 0.2486, 0.2514, 0.2646], ["Ge", 0.0014, 0.4986, 0.2646], ["Ge", 0.2486, 0.7514, 0.2646], ["Ge", 0.5014, 0.9986, 0.2646], ["Ge", 0.7486, 0.2514, 0.2646], ["Ge", 0.5014, 0.4986, 0.2646], ["Ge", 0.7486, 0.7514, 0.2646], ["Ge", 0.3736, 0.1236, 0.2203], ["Ge", 0.3736, 0.6236, 0.2203], ["Ge", 0.8736, 0.1236, 0.2203], ["Ge", 0.8736, 0.6236, 0.2203], ["Si", 0.1264, 0.3764, 0.2203], ["Si", 0.1264, 0.8764, 0.2203], ["Si", 0.6264, 0.3764, 0.2203], ["Si", 0.6264, 0.8764, 0.2203], ["Si", 0.2486, 0.9986, 0.177], ["Si", 0.2486, 0.4986, 0.177], ["Si", 0.7486, 0.9986, 0.177], ["Si", 0.7486, 0.4986, 0.177], ["Ge", 0.0014, 0.2514, 0.177], ["Ge", 0.0014, 0.7514, 0.177], ["Ge", 0.5014, 0.2514, 0.177], ["Ge", 0.5014, 0.7514, 0.177], ["Ge", 0.1264, 0.1236, 0.1328], ["Ge", 0.3736, 0.3764, 0.1328], ["Ge", 0.1264, 0.6236, 0.1328], ["Ge", 0.3736, 0.8764, 0.1328], ["Ge", 0.6264, 0.1236, 0.1328], ["Ge", 0.8736, 0.3764, 0.1328], ["Ge", 0.6264, 0.6236, 0.1328], ["Ge", 0.8736, 0.8764, 0.1328], ["Ge", 0.9942, 0.0028, 0.0875], ["Ge", 0.2465, 0.2512, 0.0878], ["Ge", 0.9998, 0.5022, 0.0867], ["Ge", 0.2448, 0.7515, 0.0879], ["Ge", 0.4979, 0.0038, 0.0875], ["Ge", 0.744, 0.2534, 0.0872], ["Ge", 0.4979, 0.5042, 0.0884], ["Ge", 0.7492, 0.7494, 0.0876], ["Ge", 0.3634, 0.1197, 0.0422], ["Ge", 0.3642, 0.6199, 0.0435], ["Ge", 0.8573, 0.12, 0.0415], ["Ge", 0.87, 0.6222, 0.0411], ["Si", 0.1266, 0.3796, 0.0438], ["Si", 0.1188, 0.8764, 0.0453], ["Si", 0.6211, 0.3825, 0.0448], ["Si", 0.6249, 0.8779, 0.0459], ["Si", 0.2368, 0.9914, 0.0008], ["Si", 0.2644, 0.4779, 0.9995], ["Si", 0.7556, 0.9711, 0.9988], ["Si", 0.7468, 0.4935, 0.0002], ["Ge", 0.0129, 0.2316, 0.0065], ["Ge", 0.9775, 0.7743, 0.9996], ["Ge", 0.4714, 0.2759, 0.0055], ["Ge", 0.4771, 0.7721, 0.0061], ["O", 0.8359, 0.2726, 0.6477], ["O", 0.2506, 0.7747, 0.916], ["O", 0.7113, 0.4107, 0.5754], ["O", 0.0613, 0.0323, 0.8976], ["O", 0.3741, 0.8041, 0.7452], ["O", 0.7674, 0.6664, 0.6856], ["O", 0.2295, 0.0468, 0.7655], ["Ti", 0.9575, 0.8983, 0.7366], ["O", 0.5919, 0.0541, 0.7483], ["O", 0.8867, 0.2385, 0.8749], ["Ti", 0.5541, 0.0918, 0.6082], ["O", 0.1361, 0.5886, 0.8718], ["O", 0.7813, 0.5304, 0.7516], ["O", 0.1461, 0.2381, 0.7756], ["Al", 0.1866, 0.5395, 0.8205], ["Al", 0.0462, 0.5771, 0.6296], ["Al", 0.2982, 0.1792, 0.787], ["O", 0.2754, 0.6064, 0.7153], ["Ti", 0.6865, 0.2791, 0.6785], ["O", 0.8616, 0.8803, 0.9867], ["O", 0.4448, 0.0243, 0.8101], ["O", 0.0317, 0.5874, 0.6876], ["O", 0.6096, 0.1192, 0.8741], ["O", 0.3826, 0.7064, 0.5646], ["Ti", 0.5768, 0.2553, 0.9063], ["Al", 0.6411, 0.7427, 0.6664], ["O", 0.6912, 0.4493, 0.6588], ["Ti", 0.8489, 0.0727, 0.5864], ["Ti", 0.2573, 0.9223, 0.7293], ["Al", 0.3773, 0.8556, 0.9335], ["O", 0.6734, 0.2322, 0.8011], ["O", 0.9321, 0.8656, 0.6794], ["O", 0.548, 0.6493, 0.703], ["O", 0.3695, 0.3865, 0.9857], ["O", 0.9902, 0.2356, 0.9492], ["O", 0.4464, 0.3268, 0.8782], ["O", 0.1638, 0.6997, 0.7935], ["O", 0.6679, 0.5783, 0.9689], ["Al", 0.2902, 0.2774, 0.8745], ["Ti", 0.1313, 0.6411, 0.7336], ["O", 0.3682, 0.7578, 0.6521], ["O", 0.0426, 0.9254, 0.7886], ["Al", 0.2339, 0.6178, 0.9143], ["O", 0.4334, 0.9866, 0.61], ["O", 0.2556, 0.3142, 0.4847], ["O", 0.7781, 0.1416, 0.7014], ["O", 0.3043, 0.9815, 0.6826], ["O", 0.1288, 0.1185, 0.9947], ["O", 0.3627, 0.8871, 0.9899], ["O", 0.3735, 0.5642, 0.898], ["Al", 0.3973, 0.6971, 0.703], ["O", 0.8081, 0.667, 0.9043], ["O", 0.265, 0.4046, 0.8418], ["O", 0.5255, 0.2163, 0.957], ["O", 0.683, 0.0051, 0.9558], ["O", 0.2046, 0.9757, 0.9492], ["Ti", 0.3425, 0.6268, 0.6111], ["O", 0.7881, 0.4268, 0.8327], ["O", 0.4925, 0.7705, 0.822], ["O", 0.1379, 0.8148, 0.7191], ["O", 0.9716, 0.717, 0.6271], ["O", 0.4525, 0.5158, 0.6278], ["O", 0.1935, 0.5852, 0.6178], ["Ti", 0.6526, 0.6646, 0.9192], ["O", 0.9051, 0.3434, 0.4582], ["O", 0.802, 0.9174, 0.7487], ["O", 0.7062, 0.3418, 0.9122], ["O", 0.9799, 0.9384, 0.486], ["O", 0.7763, 0.0413, 0.53], ["Ti", 0.854, 0.3558, 0.5978], ["O", 0.1219, 0.1255, 0.4599], ["Ti", 0.4023, 0.5954, 0.5212], ["Al", 0.9343, 0.1587, 0.6808], ["Al", 0.8521, 0.6416, 0.782], ["O", 0.3002, 0.6584, 0.4821], ["O", 0.5697, 0.2104, 0.6517], ["Al", 0.3473, 0.0018, 0.8518], ["O", 0.5684, 0.0384, 0.479], ["O", 0.0, 0.0605, 0.7249], ["O", 0.9672, 0.464, 0.6056], ["Al", 0.6469, 0.1212, 0.5137], ["Ti", 0.3512, 0.7521, 0.8028], ["O", 0.3874, 0.8748, 0.4592], ["Ti", 0.5932, 0.0725, 0.8066], ["Ti", 0.6796, 0.9809, 0.8981], ["O", 0.4167, 0.9625, 0.8976], ["O", 0.3424, 0.5903, 0.8136], ["O", 0.9536, 0.1249, 0.8142], ["O", 0.0282, 0.282, 0.6966], ["Ti", 0.6756, 0.5301, 0.7101], ["O", 0.5944, 0.5685, 0.8765], ["O", 0.0399, 0.8061, 0.8704], ["O", 0.7166, 0.677, 0.8104], ["O", 0.5882, 0.6658, 0.4537], ["O", 0.9148, 0.3236, 0.7715], ["Al", 0.319, 0.9062, 0.6338], ["Al", 0.6409, 0.7982, 0.8333], ["O", 0.5537, 0.5472, 0.5504], ["O", 0.6771, 0.9455, 0.8227], ["Ti", 0.8312, 0.2805, 0.819], ["Al", 0.126, 0.1306, 0.9367], ["Al", 0.1101, 0.8694, 0.9169], ["O", 0.1654, 0.8918, 0.618], ["O", 0.4886, 0.467, 0.4835], ["Al", 0.0657, 0.089, 0.7767], ["O", 0.5641, 0.1611, 0.5588], ["O", 0.2812, 0.1468, 0.8424], ["Al", 0.1101, 0.8236, 0.8226], ["Al", 0.6741, 0.5305, 0.8304], ["O", 0.2019, 0.5463, 0.9613], ["O", 0.502, 0.755, 0.9494], ["O", 0.2238, 0.2359, 0.9195], ["O", 0.8281, 0.9954, 0.8859], ["Ti", 0.8766, 0.3512, 0.9229], ["Ti", 0.6997, 0.9961, 0.7143], ["O", 0.9567, 0.0571, 0.6354], ["O", 0.0702, 0.5024, 0.4898], ["O", 0.9389, 0.6263, 0.8274], ["O", 0.2618, 0.8754, 0.8314], ["O", 0.6863, 0.2631, 0.4914], ["Ti", 0.6408, 0.4272, 0.5161], ["O", 0.9405, 0.7183, 0.7445], ["O", 0.9208, 0.9172, 0.5719], ["O", 0.8923, 0.2231, 0.5688], ["O", 0.8387, 0.3999, 0.9787], ["O", 0.4257, 0.2547, 0.7753], ["O", 0.5515, 0.4591, 0.8069], ["O", 0.0299, 0.7584, 0.947], ["O", 0.947, 0.4801, 0.9042], ["Al", 0.2002, 0.4403, 0.5063], ["O", 0.2987, 0.4928, 0.5439], ["Al", 0.5598, 0.327, 0.7765], ["Ti", 0.4234, 0.4867, 0.8544], ["Al", 0.9411, 0.0886, 0.868], ["O", 0.6296, 0.8901, 0.6792], ["Ti", 0.6022, 0.5298, 0.605], ["Ti", 0.9627, 0.6404, 0.8826], ["Ti", 0.0083, 0.8866, 0.6225], ["Al", 0.8583, 0.9102, 0.5168], ["O", 0.6221, 0.3653, 0.7265], ["O", 0.6437, 0.8171, 0.8887], ["O", 0.7108, 0.0427, 0.6131], ["O", 0.7705, 0.7993, 0.4951], ["O", 0.1155, 0.4958, 0.7696], ["O", 0.7389, 0.5026, 0.4892], ["Al", 0.9179, 0.7049, 0.6834], ["O", 0.6325, 0.6803, 0.6168], ["Ti", 0.0535, 0.3465, 0.7469]]}, "definitions": "The barrier for holes is the channel's valence edge less the insulator's, and that for electrons is the insulator's conduction edge less the channel's. By our own rule, the glass's valence edge passes over one filled level for every 20 anions, which in oxides usually puts it 0.2 to 0.7 eV under the highest, and with nitrogen can put it further. Its conduction edge passes over up to as many empty levels that are spread over fewer than ten atoms.", "run_times": ["r²SCAN and HSE06 on the channel's crystal in our DFT code (8 atoms): 227 s on 16 vCPUs (AMD EPYC).", "melt, quench and vibrations of the glass with PET-MAD, 6 runs (110 atoms): 818 to 1,363 s each on 4 vCPUs (Intel Xeon).", "r²SCAN relaxation of the glass in our DFT code, 6 runs (110 atoms): 114 to 442 s each on 16 vCPUs (AMD EPYC, Intel Xeon).", "levels of the glass in our DFT code, once with HSE06 and twice with dielectric-dependent PBE0, 6 runs (110 atoms): 258 to 387 s each on 16 vCPUs (AMD EPYC, Intel Xeon).", "melt and quench of the insulator on the channel with PET-MAD, 10 runs (236 atoms): 584 to 3,032 s each on 16 vCPUs (AMD EPYC, Intel Xeon).", "r²SCAN relaxation of the stack in our DFT code, 10 runs (236 atoms): 158 to 423 s each on 16 vCPUs (AMD EPYC, Intel Xeon)."]}